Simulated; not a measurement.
{"formula": "Y4AuAl12", "space_group": "Im-3m", "property": "plasma frequency and Fermi velocity", "method": {"name": "r²SCAN", "program": "The DFT code and BoltzTraP2 26.3.1", "known_error": "In our tests on 28 metals, its plasma frequencies missed the measured ones by 13% in the median and were mostly too high, most of all in the magnets Fe and FeSn, at 1.7 and 2.6 times the measured."}, "notes": ["BoltzTraP2 interpolated the bands from 2856 irreducible k-points. The sums over the Fermi surface are at 300 K, without spin–orbit coupling. The plasma frequency is Drude's, unscreened. All electrons are taken to have one mean free path λ, which isn't calculated. Correlations that make electrons heavier are left out."], "values": {"plasma_frequency_eV": 3.53, "rms_fermi_velocity_1e5_m_per_s": 5.58, "resistivity_times_mean_free_path_1e-16_ohm_m2": 23.4}, "structure": {"cell": {"a": 8.661}, "sites": [["Y", "8c", 0.25, 0.25, 0.25], ["Au", "2a", 0, 0, 0], ["Al", "12d", 0.25, 0, 0.5], ["Al", "12e", 0.301, 0, 0]], "relaxed_in": "r²SCAN", "starting_structure": "a calculated one from the Alexandria database"}, "ground_state": {"method": "r²SCAN", "program": "dft", "energy_above_hull_meV_per_atom": 19, "magnetic_order": "none"}, "notes_on_the_results": {"notes": ["On their own k-mesh, these sums have 0.29 states per eV and atom at the Fermi level."]}, "run_times": {"this_property": ["r²SCAN single point with band energies (17 atoms, 6×6×6 k-mesh, bands at 16 k-points): 12 s on 4 vCPUs (AMD EPYC).", "r²SCAN single point with band energies, 13 runs (17 atoms, 6×6×6 k-mesh): from 7 s (bands at 72 k-points) to 64 s (bands at 1,428 k-points) on 16 vCPUs (AMD EPYC), summing to 5.7 min.", "BoltzTraP2, band interpolation and Boltzmann transport, 7 runs (17 atoms, 7 bands): from 4 s (16 irreducible k-points) to 1.9 min (2,856 irreducible k-points) on 4 vCPUs (Intel Xeon), summing to 2.8 min.", "Together these used 1.7 vCPU-hours."]}}